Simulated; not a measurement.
{"formula": "Mg2P2Se6", "space_group": "R-3", "property": "point defect", "of": {"defect": "N on Se's site"}, "method": {"name": "r²SCAN+rVV10 supercell at one k-point, searched from several starting structures in PBEsol, corrected for its size, and set against HSE06's band edges", "program": "VASP 6.6.1, with our DFT code for the band edges and the permittivity, and pydefect 0.10.1 for the correction", "known_error": "Twenty-four acceptors' levels were 0.26 eV from measured ones on average, and mostly too deep; formation energies were 0.5 eV off for Schottky and Frenkel pairs, nearly all in halides, and a like calculation of neutral oxygen vacancies was 0.8 eV off."}, "notes": ["Charges from +3 to −1 were calculated, in a supercell of 50 atoms whose images lie 10.0 Å apart. There, at one mean-value k-point, away from Γ, VASP relaxed 13 defect structures with PBEsol, and then, with r²SCAN+rVV10, the best at each charge that the defect held. A relaxation stops, often at its first step in the second functional, once it is predicted to gain under 4 meV more in the first or 8 meV in the second, and that gain is counted. One that runs out of steps may have up to 50 meV left. The size correction (after Kumagai and Oba) uses a static permittivity of 5.0 to 10.5 by axis.", "N₂ is taken as no richer than at 1000 K and 1 bar, and all else is at 0 K.", "The remaining notes are on the crystal's structure and ground state.", "The gap in r²SCAN+rVV10 is typically 20 to 30% too narrow, by our tests."], "caution": "Some of these results are doubtful; see the notes after them.", "values": {"host_band_gap_eV": 3.01, "stable_charges": [0, -1], "transition_levels": [{"charges": "0/-1", "above_valence_band_eV": 0.09, "below_conduction_band_eV": 2.91, "kind": "probably a shallow acceptor"}], "formation_energy_with_fermi_level_at_valence_band_top_eV": {"0": 3.01, "-1": 3.1}, "formation_energy_with_fermi_level_in_mid_gap_eV": 1.6, "growth_for_these_energies": {"favours_the_defect": "most", "chemical_potentials_from_elements_at_0_K_eV": {"N": -1.03, "Se": -0.28}, "in_equilibrium_with": ["N₂ gas at 1000 K and 1 bar", "solid MgSe from the Materials Project", "solid Mg₄P₆N₁₂Se (structure by analogy)"]}, "unpaired_electrons": {"0": 1, "-1": 0}}, "structure": {"cell": {"a": 6.394, "c": 20.234}, "sites": [["Mg", "6c", 0, 0, 0.1678], ["P", "6c", 0, 0, 0.4451], ["Se", "18f", 0.0016, 0.3384, 0.2514]], "relaxed_in": "r²SCAN+rVV10", "starting_structure": "a measured one from the Crystallography Open Database"}, "ground_state": {"method": "r²SCAN+rVV10", "program": "our DFT code", "energy_above_hull_meV_per_atom": 0, "magnetic_order": "none"}, "notes_on_the_results": {"notes": ["Aligned by the mean electrostatic potential, HSE06's valence-band top lies 0.33 eV below r²SCAN+rVV10's, and its conduction-band bottom 0.24 eV above r²SCAN+rVV10's, whose gap is 2.44 eV with the supercell's settings. Unless it is said below, a deep level stays put while those edges move, so its depth changes by that edge's shift.", "At a charge of 0 the hole has a wide orbital made of the band's own states, so that hole's energy is counted from the valence-band top, and moves with it from r²SCAN to HSE06.", "At a charge of −1, it has 1 P at 1.57 Å, where Se had 1 P at 2.19 Å, and lies 0.7 Å off the site. At a charge of 0, with one unpaired electron and 52% of the atoms' spin on six Se and one N, it has 1 P at 1.57 Å, where Se had 1 P at 2.19 Å, and lies 0.7 Å off the site.", "With the Fermi level at the valence-band top, the formation energy is 5.22 eV at a charge of +3 and 3.29 eV at +1. By these runs those charges are never stable, and in a larger cell the defect may not keep them.", "The level (0/−1) is probably shallow, since nearly all of its depth is the correction for the cell's size. Only the nearest neighbours are listed, so longer bonds may be left out. HSE06 often makes so wide a gap too narrow, by a few tenths of an eV or, in the widest, by over 2 eV, so levels may lie further from one edge or both than is given, and one just inside the true gap may be missed. The edges' error also passes into the formation energies of charged states, and of those with a shallow or localised carrier."]}, "run_times": {"this_property": ["Our DFT code, r²SCAN single point, 2 runs (10 atoms): 6 s (50 k-points) and 24 s (196 k-points) on 4 vCPUs (Intel Xeon).", "Our DFT code, r²SCAN single point with band energies, 4 runs (10 atoms): from 7 s (50 k-points, bands at 45 k-points) to 22 s (50 k-points, bands at 65 k-points) on 4 vCPUs, summing to 48 s.", "Our DFT code, HSE06 single point with band energies (10 atoms, 50 k-points, bands at 4 k-points): 74 s on 16 vCPUs (AMD EPYC).", "Our DFT code, r²SCAN DFPT Γ-point phonons, permittivity and Born charges with their ground state (10 atoms, 81 k-points, further k-points of its own for the field's response): 52 s on 16 vCPUs (AMD EPYC).", "pydefect, finite-size charge corrections, 14 runs: 2 to 3 s each on 4 vCPUs, summing to 30 s.", "Its runs, timed or not, include those on the perfect crystal, and any on an element, but not those behind its hull of competing phases."]}}